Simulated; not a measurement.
{"formula": "K2Cu2PuSe4", "space_group": "C2/m", "property": "electric field gradients and quadrupole couplings", "method": {"name": "r²SCAN+rVV10", "program": "dft", "known_error": "In our tests on 74 crystals, none a known magnet or with a U, 83 quadrupole couplings lay typically 10% from the measured ones, but small ones can be far off, and in four salts with nearly degenerate d orbitals Fe's Mössbauer splittings were mostly 1.6 to 3 times too large."}, "notes": ["The gradients are for atoms at rest. Vzz is the tensor's principal value of largest size. A coupling is the size of eQVzz/h, for the isotope's tabulated quadrupole moment Q (Stone, IAEA, INDC(NDS)-0833, 2021). A site's number counts its element's sites in the structure's order.", "Spin–orbit coupling is left out, which can move the gradients at and beside Pu. In our tests it moved some heavy elements' by next to nothing, and Bi's in Bi₂Se₃ by over half.", "The gradients are those of the magnetic state, whose order, uneven filling of the orbitals or slight distortion can give a site a gradient or an asymmetry that the structure's symmetry forbids. Where it makes a site's atoms differ, the largest is given. An NQR line leaves out the hyperfine field of that order, which would split it.", "The remaining notes are on the crystal's structure and ground state.", "A partly filled 5f shell has several states in r²SCAN, and a calculation can end in one that is up to 0.1 eV per atom above the lowest, with another gap and another ranking of the magnetic orders.", "r²SCAN puts the filled 5f levels of plutonium too high and the empty ones too low, so the real gap may be much wider than r²SCAN's.", "r²SCAN+rVV10 can choose the wrong magnetic order, or give one to a crystal that really has none."], "caution": "Some of these results are doubtful; see the notes after them.", "values": {"sites": {"K": {"Vzz_1e21_V_per_m2": -0.79, "asymmetry": 0.14, "isotope": "39K", "quadrupole_coupling_size_MHz": 1.15, "highest_NQR_line_MHz": 0.578}, "Cu": {"Vzz_1e21_V_per_m2": -0.9, "asymmetry": 0.84, "Vzz_axis": "along b", "isotope": "63Cu", "quadrupole_coupling_size_MHz": 4.79, "highest_NQR_line_MHz": 2.66}, "Pu": {"Vzz_1e21_V_per_m2": null}, "Se1": {"Vzz_1e21_V_per_m2": -9.7, "asymmetry": 0.13}, "Se2": {"Vzz_1e21_V_per_m2": 8.15, "asymmetry": 0.41}}}, "structure": {"cell": {"a": 14.804, "b": 4.072, "c": 7.762, "beta": 109.85}, "sites": [["K", "4i", 0.1347, 0, 0.5623], ["Cu", "4i", 0.3174, 0, 0.0131], ["Pu", "2a", 0, 0, 0], ["Se", "4i", 0.2013, 0, 0.181], ["Se", "4i", 0.479, 0, 0.2391]], "relaxed_in": "r²SCAN+rVV10", "starting_structure": "a calculated one from the Alexandria database"}, "ground_state": {"method": "r²SCAN+rVV10", "program": "dft", "energy_above_hull_meV_per_atom": 0, "magnetic_order": "antiferromagnetic"}, "notes_on_the_results": {"notes": ["In 10²¹ V/m², Vzz comes out as −10.2 (asymmetry 0.78) at Pu. That isn't given as a value, since the f shell may be partly filled, and this calculation can't be relied on for which of its orbitals are filled.", "By Löwdin's projections, Cu's d orbitals hold 9.78 electrons, and dxy + dx²−y² − (dxz + dyz)/2 − dz² is −0.02, with z along the axis of Vzz. These counts move charge from anions to cations, so they compare only between sites with like neighbours, and to about 0.03 electron. A positive imbalance makes Vzz more positive, but uneven p orbitals, which aren't counted, often outweigh it.", "Where the asymmetry is near 1, Vzz's sign and axis say little.", "The remaining notes are on the crystal's structure and ground state.", "The ground state's moments on plutonium are the spins alone, without the orbital moments that spin–orbit coupling brings. The real moments on plutonium, and their order, may be quite different, or they may vanish.", "The ground state's band edges weren't searched for again with spin–orbit coupling, so its gap with that may be too wide."]}, "run_times": {"this_property": ["r²SCAN+rVV10 single point with electric field gradients (18 atoms, 216 k-points, spin-polarised): 9.7 min on 16 vCPUs (Intel Xeon).", "r²SCAN+rVV10 single point (18 atoms, 216 k-points, spin-polarised): 9.7 min on 16 vCPUs (Intel Xeon).", "Together these used 5.2 vCPU-hours."]}}